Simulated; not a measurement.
{"material": "amorphous SiO₂/largely crystalline HfO₂ with an oxide layer of 75% Nb and 25% Sn", "family": "dipole layers between amorphous silica and largely crystalline hafnia", "design": {"dopant": "Nb", "codopant": "Sn", "share": 25}, "added_cations_1e14_per_cm2": {"Nb": 5.44, "Sn": 1.81}, "method": "Learned potentials made this structure. NEP89 quenched the two films, and PET-MAD relaxed them, and then, with every mass set to 25 u, melted the middle of the stack at 5000 K, held it at 3200 K for 4.5 ps, cooled it to 1400 K in 9 ps and then to 100 K, and relaxed it. r²SCAN at 500 eV (PAW, Γ point, dipole correction) then relaxed it for up to 12 steps, towards 0.12 eV/Å. Atoms tagged 0 stayed where the potentials put them, and those tagged 2 moved as one body. The undoped stacks' and crystalline oxides' values were calculated beforehand in the DFT code, with the same PAW files. A threshold shift is the vacuum step of a blank, which is the same stack with a layer of HfO₂, less this stack's.", "check_against_measurements": "This method missed its check: for six elements, differences between mean shifts were 0.32 V off, where 0.25 was allowed and predicting no change gives 0.44. That supports a large change's direction, and not its size. The other quantities are unchecked. No measured shift was compared for Nb. No measured shift was compared for Sn.", "limits": "There is no silicon channel, gate metal or fixed charge, and the layer was put at the interface by hand. The potentials have no explicit long-range electrostatics. PET-MAD's energies favour large dipoles more than r²SCAN's do, so it probably exaggerates differences between layers. The slab's free faces can set its gap. The melt's height is fixed by an assumed volume for each oxide, which the added thickness mostly repeats.", "note": "This is one small glass. Its step scatters from glass to glass by 0.6 to 1.2 V, depending on the layer, so only the mean of many is a prediction. A state's shares are as the DFT code divides it among the atoms, and another division would give other shares.", "zero_of_the_shifts": "The blank only adds HfO₂ to HfO₂, which should shift nothing, yet its vacuum step lies 0.26 ± 0.05 V from that of the stack with no layer, for an unknown cause. So the zero of these shifts is unsure by about that much, and those from the blank were mostly more negative than the measured ones. This layer's mean shift is negative from the blank and positive from the stack with no layer, so the calculation doesn't show which way it moves a threshold.", "threshold_shift_of_all_cells_V": {"mean": -0.261, "standard_error": 0.077, "cells": 123, "mean_from_the_stack_with_no_layer": 0.012}, "r2SCAN": {"vacuum_step_hafnia_less_silica_eV": -1.815, "slab_gap_eV": 3.494, "highest_filled_state_shares": {"Si": 0.0, "O": 0.95, "Hf": 0.03, "Nb": 0.01, "Sn": 0.0}, "lowest_empty_state_shares": {"Si": 0.0, "O": 0.38, "Hf": 0.08, "Nb": 0.4, "Sn": 0.14}, "threshold_shift_V": 0.419, "largest_force_left_eV_per_angstrom": 0.112, "dopants": {"Nb": {"effective_coordination_number": 4.59, "oxygen_bond_angstrom": 1.916, "share_of_its_oxygens_on_Si": 0.13, "share_of_its_oxygens_on_Hf": 0.52}, "Sn": {"effective_coordination_number": 5.25, "oxygen_bond_angstrom": 2.036, "share_of_its_oxygens_on_Si": 0.0, "share_of_its_oxygens_on_Hf": 0.73}}, "Si_O_Si_bridges": 46, "oxygens_on_one_Si": 4, "O_O_bonds": 0}, "structure_from_the_learned_potentials": {"cell_angstrom": [10.5, 10.5, 29.0], "elements": "Si O O Si O O O O O O O O O O Si O O O O Si O Si O Si O O O Si O O Si O Si Si O O O O O Si O O Si Si Si Si Si O O O O O O Si Si O O O Si Si Si Si O O O O O O Si Si O O O O Hf O O Hf Hf O O Hf O O O O O Hf Hf O O Hf Hf O O Hf O O O O O Hf O O O Hf Hf Hf O O Hf O O O Hf O O O O O O O O Hf O Hf Hf Hf Hf O O O O O O O O Hf Hf Hf Hf O O O O Nb O Nb O O O Nb O Nb O O O O Sn O Nb Nb O O Sn O O O O O O", "tags": "100111110011010010000000101011011001100100010100000110010011110011111001221221222221111112221121211121212221121212221122112211212111221212221111111111111111111111111111111", "positions_angstrom": [[5.514, 4.965, 9.594], [6.033, 1.217, 6.049], [3.886, 8.082, 8.365], [3.24, 3.364, 10.6], [0.985, 1.307, 11.939], [0.83, 6.519, 11.566], [10.254, 0.338, 9.626], [7.042, 4.581, 9.882], [4.447, 2.524, 7.776], [1.002, 2.716, 5.012], [2.959, 2.997, 12.157], [7.372, 1.859, 10.472], [8.086, 0.843, 7.735], [1.464, 7.91, 9.474], [3.244, 1.565, 8.305], [6.092, 9.52, 7.581], [2.407, 4.718, 10.244], [9.304, 9.105, 7.784], [6.905, 5.936, 5.778], [1.547, 9.244, 5.616], [5.449, 5.414, 8.028], [9.769, 4.477, 8.245], [0.288, 3.91, 7.145], [2.596, 6.413, 5.739], [6.529, 0.006, 12.134], [10.462, 9.365, 5.337], [7.889, 9.882, 9.918], [6.982, 0.121, 6.751], [4.362, 6.198, 13.261], [4.747, 3.645, 10.153], [2.14, 1.703, 5.627], [0.548, 3.89, 11.785], [4.474, 6.936, 11.835], [4.805, 9.402, 8.552], [7.857, 9.764, 5.683], [9.058, 3.273, 9.091], [3.099, 7.757, 11.522], [8.753, 5.523, 7.555], [1.642, 5.239, 5.141], [1.394, 2.738, 12.574], [5.622, 3.816, 5.876], [9.032, 7.354, 5.72], [8.516, 5.862, 5.991], [7.719, 0.428, 11.163], [4.952, 2.414, 6.225], [0.072, 0.171, 11.257], [9.152, 8.893, 6.149], [4.192, 6.049, 5.72], [2.104, 0.169, 5.075], [2.278, 7.878, 5.034], [9.487, 4.816, 5.13], [2.769, 2.05, 9.754], [0.793, 9.241, 11.578], [5.515, 5.344, 6.392], [2.284, 7.912, 8.116], [5.026, 9.643, 10.165], [2.138, 6.531, 7.294], [2.01, 1.713, 7.263], [8.938, 10.34, 8.759], [1.548, 7.892, 11.086], [0.908, 5.103, 10.774], [7.984, 3.347, 10.315], [3.814, 0.082, 8.143], [1.738, 9.137, 7.22], [0.013, 5.273, 9.449], [9.121, 0.361, 11.976], [4.926, 6.143, 10.509], [4.175, 9.856, 12.925], [5.288, 9.539, 11.787], [0.465, 4.179, 5.555], [3.65, 2.209, 5.278], [5.7, 7.991, 12.057], [7.237, 10.083, 23.921], [1.989, 3.072, 23.939], [7.44, 8.387, 19.769], [1.99, 10.077, 23.926], [4.433, 6.569, 23.988], [2.091, 8.272, 19.794], [5.862, 3.072, 22.447], [9.677, 3.076, 23.985], [7.237, 3.08, 23.915], [0.617, 10.078, 22.455], [9.678, 6.58, 23.978], [8.731, 1.584, 17.507], [9.907, 6.199, 16.466], [3.749, 1.646, 19.031], [3.792, 4.575, 18.852], [4.937, 3.051, 18.088], [7.603, 4.731, 19.845], [1.989, 6.58, 23.937], [4.433, 3.067, 23.982], [0.619, 3.079, 22.464], [2.114, 5.05, 19.846], [6.136, 3.082, 20.262], [10.002, 4.827, 22.169], [4.766, 10.233, 18.491], [2.025, 8.325, 21.975], [0.672, 8.479, 18.241], [3.361, 2.701, 16.716], [1.75, 5.539, 15.244], [7.274, 8.327, 21.97], [9.991, 6.694, 18.467], [10.0, 8.328, 22.163], [2.929, 0.893, 14.564], [2.028, 4.83, 21.982], [8.532, 8.328, 23.552], [3.281, 1.32, 23.56], [7.4, 1.288, 19.856], [8.68, 2.853, 19.972], [7.275, 4.835, 21.966], [9.992, 10.09, 17.762], [4.432, 10.07, 23.985], [8.55, 6.654, 19.978], [9.678, 10.078, 23.978], [8.528, 1.327, 23.549], [7.272, 1.328, 21.963], [0.953, 0.525, 16.449], [6.103, 8.54, 18.083], [10.001, 1.331, 22.165], [4.746, 1.321, 22.164], [6.11, 10.043, 20.306], [7.515, 2.105, 14.062], [4.751, 4.824, 22.172], [3.281, 8.319, 23.561], [4.072, 10.301, 16.657], [4.809, 6.391, 18.716], [8.529, 4.827, 23.552], [5.57, 6.494, 14.816], [5.863, 10.073, 22.452], [8.607, 10.162, 19.464], [1.499, 5.888, 18.066], [0.732, 6.6, 20.314], [2.025, 1.332, 21.975], [4.749, 8.321, 22.17], [6.694, 4.968, 14.037], [7.239, 6.579, 23.931], [3.326, 9.871, 19.832], [0.62, 6.578, 22.46], [5.868, 6.574, 22.458], [3.284, 4.821, 23.565], [2.059, 1.104, 19.945], [9.037, 9.592, 16.051], [9.657, 5.103, 13.843], [1.17, 3.193, 20.1], [7.413, 7.178, 15.488], [3.818, 9.682, 14.857], [0.65, 3.353, 16.782], [8.131, 3.921, 13.704], [1.117, 2.885, 14.183], [6.766, 0.127, 15.938], [5.413, 8.546, 15.114], [0.02, 4.806, 15.483], [0.934, 9.941, 20.441], [1.953, 1.92, 15.791], [8.418, 3.709, 11.834], [6.123, 1.265, 18.306], [3.395, 7.892, 18.067], [3.368, 6.637, 20.219], [10.071, 2.908, 18.448], [9.326, 4.754, 18.597], [7.471, 1.889, 15.954], [7.372, 8.782, 16.357], [0.479, 1.166, 18.744], [6.273, 4.89, 18.357], [2.534, 6.832, 16.522], [4.488, 6.124, 16.468], [8.556, 8.157, 17.963], [6.06, 6.738, 20.257], [8.821, 3.509, 15.578], [2.569, 8.357, 15.18], [6.098, 2.988, 16.382]]}, "structure_after_r2SCAN": {"cell_angstrom": [10.5, 10.5, 29.0], "elements": "Si O O Si O O O O O O O O O O Si O O O O Si O Si O Si O O O Si O O Si O Si Si O O O O O Si O O Si Si Si Si Si O O O O O O Si Si O O O Si Si Si Si O O O O O O Si Si O O O O Hf O O Hf Hf O O Hf O O O O O Hf Hf O O Hf Hf O O Hf O O O O O Hf O O O Hf Hf Hf O O Hf O O O Hf O O O O O O O O Hf O Hf Hf Hf Hf O O O O O O O O Hf Hf Hf Hf O O O O Nb O Nb O O O Nb O Nb O O O O Sn O Nb Nb O O Sn O O O O O O", "tags": "100111110011010010000000101011011001100100010100000110010011110011111001221221222221111112221121211121212221121212221122112211212111221212221111111111111111111111111111111", "positions_angstrom": [[5.535, 5.006, 9.588], [6.033, 1.217, 6.049], [3.886, 8.082, 8.365], [3.25, 3.42, 10.566], [1.018, 1.339, 11.889], [0.866, 6.537, 11.54], [10.272, 0.375, 9.591], [7.058, 4.605, 9.85], [4.447, 2.524, 7.776], [1.002, 2.716, 5.012], [2.958, 3.084, 12.122], [7.33, 1.876, 10.474], [8.086, 0.843, 7.735], [1.409, 7.925, 9.438], [3.244, 1.565, 8.305], [6.092, 9.52, 7.581], [2.441, 4.784, 10.174], [9.304, 9.105, 7.784], [6.905, 5.936, 5.778], [1.547, 9.244, 5.616], [5.449, 5.414, 8.028], [9.769, 4.477, 8.245], [0.288, 3.91, 7.145], [2.596, 6.413, 5.739], [6.601, -0.059, 12.149], [10.462, 9.365, 5.337], [7.929, 9.902, 9.922], [6.982, 0.121, 6.751], [4.16, 6.183, 13.135], [4.768, 3.705, 10.174], [2.14, 1.703, 5.627], [0.553, 3.888, 11.629], [4.377, 6.966, 11.757], [4.805, 9.402, 8.552], [7.857, 9.764, 5.683], [9.054, 3.253, 9.048], [3.082, 7.87, 11.408], [8.753, 5.523, 7.555], [1.642, 5.239, 5.141], [1.393, 2.791, 12.48], [5.622, 3.816, 5.876], [9.032, 7.354, 5.72], [8.516, 5.862, 5.991], [7.738, 0.456, 11.155], [4.952, 2.414, 6.225], [0.083, 0.222, 11.218], [9.152, 8.893, 6.149], [4.192, 6.049, 5.72], [2.104, 0.169, 5.075], [2.278, 7.878, 5.034], [9.487, 4.816, 5.13], [2.787, 2.088, 9.747], [0.755, 9.271, 11.546], [5.515, 5.344, 6.392], [2.284, 7.912, 8.116], [5.108, 9.591, 10.151], [2.138, 6.531, 7.294], [2.01, 1.713, 7.263], [8.955, 10.352, 8.744], [1.51, 7.934, 11.041], [0.934, 5.146, 10.703], [7.975, 3.346, 10.257], [3.814, 0.082, 8.143], [1.738, 9.137, 7.22], [0.004, 5.313, 9.413], [9.146, 0.442, 11.951], [4.979, 6.239, 10.461], [4.117, 10.071, 12.731], [5.304, 9.568, 11.77], [0.465, 4.179, 5.555], [3.65, 2.209, 5.278], [5.588, 8.006, 12.212], [7.084, 10.367, 23.581], [1.836, 3.356, 23.598], [7.314, 8.686, 19.438], [1.836, 10.36, 23.586], [4.279, 6.853, 23.648], [1.954, 8.536, 19.458], [5.708, 3.356, 22.107], [9.523, 3.36, 23.644], [7.083, 3.363, 23.575], [0.463, 10.361, 22.115], [9.525, 6.863, 23.638], [8.563, 1.876, 17.296], [9.811, 6.452, 16.142], [3.637, 1.916, 18.754], [3.656, 4.841, 18.559], [4.84, 3.337, 17.812], [7.487, 5.035, 19.526], [1.836, 6.863, 23.597], [4.279, 3.351, 23.642], [0.465, 3.362, 22.124], [1.967, 5.322, 19.516], [5.981, 3.352, 19.915], [9.848, 5.111, 21.829], [4.624, 10.516, 18.208], [1.872, 8.608, 21.635], [0.548, 8.75, 17.911], [3.306, 2.977, 16.438], [1.705, 5.748, 14.976], [7.12, 8.61, 21.63], [9.865, 6.991, 18.108], [9.847, 8.612, 21.823], [2.769, 1.145, 14.256], [1.875, 5.113, 21.642], [8.378, 8.611, 23.212], [3.128, 1.603, 23.22], [7.283, 1.581, 19.512], [8.538, 3.164, 19.692], [7.122, 5.118, 21.626], [9.859, 10.366, 17.475], [4.279, 10.353, 23.645], [8.404, 6.95, 19.613], [9.525, 10.361, 23.638], [8.375, 1.611, 23.209], [7.119, 1.612, 21.623], [0.882, 0.725, 16.248], [6.003, 8.872, 17.76], [9.847, 1.614, 21.825], [4.592, 1.604, 21.823], [5.966, 10.345, 19.978], [7.406, 2.35, 13.842], [4.597, 5.107, 21.832], [3.128, 8.603, 23.22], [3.838, 10.628, 16.406], [4.663, 6.653, 18.424], [8.375, 5.111, 23.212], [5.497, 6.781, 14.499], [5.709, 10.357, 22.112], [8.475, 10.432, 19.204], [1.405, 6.204, 17.737], [0.583, 6.875, 19.973], [1.872, 1.616, 21.635], [4.596, 8.605, 21.83], [6.683, 5.302, 13.721], [7.085, 6.862, 23.591], [3.182, 10.144, 19.533], [0.466, 6.862, 22.12], [5.714, 6.857, 22.117], [3.131, 5.104, 23.225], [1.925, 1.364, 19.627], [8.844, 10.038, 15.762], [9.652, 5.297, 13.572], [1.016, 3.475, 19.794], [7.347, 7.546, 15.126], [3.651, 9.958, 14.629], [0.593, 3.587, 16.56], [8.083, 4.168, 13.514], [1.015, 3.066, 14.047], [6.498, 0.412, 15.608], [5.223, 8.797, 14.939], [-0.016, 5.033, 15.223], [0.788, 10.204, 20.097], [1.888, 2.128, 15.604], [8.494, 3.749, 11.723], [6.002, 1.537, 17.961], [3.302, 8.175, 17.759], [3.215, 6.902, 19.911], [9.939, 3.189, 18.169], [9.221, 5.038, 18.298], [7.31, 2.121, 15.71], [7.21, 9.112, 16.037], [0.308, 1.45, 18.482], [6.156, 5.183, 18.056], [2.479, 7.088, 16.201], [4.426, 6.387, 16.182], [8.454, 8.481, 17.62], [5.916, 7.039, 19.934], [8.749, 3.761, 15.349], [2.405, 8.605, 14.891], [6.012, 3.315, 16.104]]}, "run_times": ["melt and quench of 2 cells with the learned potential PET-MAD, 64 runs (171 atoms): 3,361 to 6,929 s each on 4 vCPUs (AMD EPYC, Intel Xeon).", "r²SCAN relaxation, 128 runs (171 atoms): 155 to 892 s each on 16 vCPUs (AMD EPYC, Intel Xeon).", "HSE06 single point, 4 runs (171 atoms): 633 to 824 s each on 16 vCPUs (AMD EPYC, Intel Xeon)."]}